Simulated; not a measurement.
{"formula": "MgHfPd2Cu2Al2", "space_group": "P-4m2", "property": "electric field gradients and quadrupole couplings", "method": {"name": "r²SCAN", "program": "our DFT code", "known_error": "In our tests on 74 crystals, 83 quadrupole couplings of various elements lay typically 10% from the measured ones, and within 25% four times in five, though small ones can be far off."}, "notes": ["The gradients are for atoms at rest. Vzz is the tensor's principal value of largest size. A coupling is the size of eQVzz/h, for the isotope's tabulated quadrupole moment Q (Stone, IAEA, INDC(NDS)-0833, 2021). A site's number counts its element's sites in the structure's order.", "Spin–orbit coupling is left out, which can move the gradients at and beside Hf. In our tests it moved some heavy elements' by next to nothing, and Bi's in Bi₂Se₃ by over half.", "The gradient at Pd is what is left of large parts that cancel. In our repeats of gradients over 0.3 × 10²¹ V/m² that passed our other checks, our DFT code's and VASP's sizes differed by over a quarter at 3 of 36 sites of Pd and 12 of 55 of Pt."], "caution": "Some of these results are doubtful; see the notes after them.", "values": {"sites": {"Mg": {"Vzz_1e21_V_per_m2": 0.17, "asymmetry": 0.0, "isotope": "25Mg", "quadrupole_coupling_size_MHz": 0.803, "highest_NQR_line_MHz": 0.241}, "Hf": {"Vzz_1e21_V_per_m2": -6.78, "asymmetry": 0.0, "isotope": "177Hf", "quadrupole_coupling_size_MHz": 552, "highest_NQR_line_MHz": 118}, "Pd": {"Vzz_1e21_V_per_m2": -1.55, "asymmetry": 0.24, "isotope": "105Pd", "quadrupole_coupling_size_MHz": 24.8, "highest_NQR_line_MHz": 7.35}, "Cu": {"Vzz_1e21_V_per_m2": 1.1, "asymmetry": 0.41, "Vzz_axis": "at right angles to c", "isotope": "63Cu", "quadrupole_coupling_size_MHz": 5.87, "highest_NQR_line_MHz": 3.02}, "Al1": {"Vzz_1e21_V_per_m2": -2.3, "asymmetry": 0.0, "isotope": "27Al", "quadrupole_coupling_size_MHz": 8.16, "highest_NQR_line_MHz": 2.45}, "Al2": {"Vzz_1e21_V_per_m2": 1.17, "asymmetry": 0.0, "isotope": "27Al", "quadrupole_coupling_size_MHz": 4.16, "highest_NQR_line_MHz": 1.25}}}, "structure": {"cell": {"a": 4.437, "c": 6.141}, "sites": [["Mg", "1a", 0, 0, 0], ["Hf", "1c", 0.5, 0.5, 0.5], ["Pd", "2g", 0, 0.5, 0.2551], ["Cu", "2g", 0, 0.5, 0.7555], ["Al", "1b", 0.5, 0.5, 0], ["Al", "1d", 0, 0, 0.5]], "relaxed_in": "r²SCAN", "starting_structure": "a calculated one from the Open Quantum Materials Database"}, "ground_state": {"method": "r²SCAN", "program": "our DFT code", "energy_above_hull_meV_per_atom": 81, "magnetic_order": "none"}, "notes_on_the_results": {"notes": ["By Löwdin's projections, Cu's d orbitals hold 9.73 electrons, and dxy + dx²−y² − (dxz + dyz)/2 − dz² is −0.03, with z along the axis of Vzz. These counts move charge from anions to cations, so they compare only between sites with like neighbours, and to about 0.03 electron. A positive imbalance makes Vzz more positive, but uneven p orbitals, which aren't counted, often outweigh it.", "At Mg, Hf, Pd, Al1 and Al2, a coarser mesh of k-points may change the gradient by up to a quarter, or by 0.04 × 10²¹ V/m² where it is small."]}, "run_times": {"this_property": ["Our DFT code, r²SCAN single point with electric field gradients (8 atoms, 3,380 k-points): 47 s on 16 vCPUs (Intel Xeon).", "Our DFT code, r²SCAN single point with electric field gradients (8 atoms, 1,536 k-points): 78 s on 4 vCPUs (Intel Xeon).", "Our DFT code, r²SCAN single point (8 atoms, 720 k-points): 94 s on 4 vCPUs (Intel Xeon).", "Together these used 24 vCPU-minutes."]}}